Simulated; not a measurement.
{"series": "Capture at the (-1/-2) level of C_Si in α-quartz SiO₂, alone and with a neighbouring defect", "what_changes": "the neighbour", "about": "These values are gathered from the members' own records, and the series may have further members that aren't given here. A pair of members is compared in the methods that have both. The methods disagree on it if two put it in opposite orders, each by more than any stated margin, and it's otherwise too close to tell if one is within that margin. Signs are counted likewise. A percentage is null where the mean size is within the margin. Agreement between methods doesn't show that they're right.", "quantities": [{"quantity": "the level above the valence band, in eV", "methods_and_checks": ["DFT, in supercells of 120 to 224 sites, with the screened hybrid HSE06, r²SCAN with 1/ε∞ of exact exchange (DD-r²SCAN), the middle-range hybrid HISS and plain r²SCAN. Each has its own band edges and its own curves, along the line between the two charges' minima. A small v is a vacancy. HSE06's levels passed their lab check, missing 55 measured ones, mostly in Si, Ge and GaN, by 0.13 eV on average (10% of the gap), while HISS's and r²SCAN's failed it. HSE06's differences within a host missed by 0.14 eV, nearly their own mean size, its only three in oxides were about 0.4 eV too shallow, and no gate oxide or silicon nitride was checked."], "members": [{"member": "C_Si", "note": "-1 is never the stable charge. Its own record has further notes. In C_Si(-1), C has left its site. In C_Si(-2), C has left its site. The search for starts, in HSE06 or r²SCAN, met a state well under its own lowest C_Si(-2), at this charge or another, in which the host had rearranged further or another defect had formed. That state wasn't taken as a start."}, {"member": "C_Si–v_O", "note": "Its own record has further notes. In C_Si–v_O(-2), C has left its site. It's outside the gap in r²SCAN.", "HSE06": 7.53, "DD-r²SCAN": 9.48, "HISS": 8.38, "r²SCAN": 6.66}, {"member": "C_Si–v_Si", "note": "Its own record has further notes.", "HSE06": 4.02, "DD-r²SCAN": 6.01, "HISS": 4.8, "r²SCAN": 3.09}, {"member": "C_Si–C_Si", "note": "Its own record has further notes. In C_Si–C_Si(-2), C has left its site.", "HSE06": 7.0, "DD-r²SCAN": 8.93, "HISS": 7.86, "r²SCAN": 6.06}, {"member": "C_Si–O_i", "note": "-1 is never the stable charge. Its own record has further notes.", "HSE06": 4.67, "DD-r²SCAN": 6.63, "HISS": 5.4, "r²SCAN": 3.87}, {"member": "C_Si–Mg_Si", "note": "Its own record has further notes.", "HSE06": 3.35, "DD-r²SCAN": 5.31, "HISS": 4.05, "r²SCAN": 2.54}, {"member": "C_Si–S_O", "note": "Its own record has further notes. In C_Si–S_O(-1), C has left its site. In C_Si–S_O(-2), C has left its site.", "HSE06": 7.27, "DD-r²SCAN": 9.22, "HISS": 8.14, "r²SCAN": 6.33}, {"member": "C_Si–Ge_Si", "note": "-1 is never the stable charge. Its own record has further notes."}, {"member": "C_Si–Hf_Si", "note": "-1 is never the stable charge. Its own record has further notes. The search for starts, in HSE06 or r²SCAN, met a state well under its own lowest C_Si–Hf_Si(-2), at this charge or another, in which the host had rearranged further or another defect had formed. That state wasn't taken as a start.", "HSE06": 6.6, "DD-r²SCAN": 8.57, "HISS": 7.41, "r²SCAN": 5.76}]}, {"quantity": "the mean of the two charges' relaxation energies, in eV", "methods_and_checks": ["DFT, in supercells of 120 to 224 sites, with the screened hybrid HSE06, r²SCAN with 1/ε∞ of exact exchange (DD-r²SCAN), the middle-range hybrid HISS and plain r²SCAN. Each has its own band edges and its own curves, along the line between the two charges' minima. A small v is a vacancy. These missed their lab check: 20 in HSE06, mostly in GaN, were too large by 0.17 eV on average (53% of their mean), as an offset and not a factor, though changes within a host were good to 28%."], "members": [{"member": "C_Si", "note": "-1 is never the stable charge. Its own record has further notes. In C_Si(-1), C has left its site. In C_Si(-2), C has left its site."}, {"member": "C_Si–v_O", "note": "Its own record has further notes. In C_Si–v_O(-2), C has left its site.", "HSE06": 1.31, "DD-r²SCAN": 1.39, "HISS": 1.36, "r²SCAN": 1.29}, {"member": "C_Si–v_Si", "note": "Its own record has further notes.", "HSE06": 1.35, "DD-r²SCAN": 1.43, "HISS": 1.42, "r²SCAN": 1.19}, {"member": "C_Si–C_Si", "note": "Its own record has further notes. In C_Si–C_Si(-2), C has left its site.", "HSE06": 1.94, "HISS": 2.03, "r²SCAN": 1.87}, {"member": "C_Si–O_i", "note": "-1 is never the stable charge. Its own record has further notes.", "DD-r²SCAN": 2.74, "HISS": 2.67, "r²SCAN": 2.22}, {"member": "C_Si–Mg_Si", "note": "Its own record has further notes.", "HSE06": 1.61, "DD-r²SCAN": 2.08, "HISS": 1.93, "r²SCAN": 1.31}, {"member": "C_Si–S_O", "note": "Its own record has further notes. In C_Si–S_O(-1), C has left its site. In C_Si–S_O(-2), C has left its site.", "HSE06": 1.87, "DD-r²SCAN": 2.08, "HISS": 2.03, "r²SCAN": 1.72}, {"member": "C_Si–Ge_Si", "note": "-1 is never the stable charge. Its own record has further notes."}, {"member": "C_Si–Hf_Si", "note": "-1 is never the stable charge. Its own record has further notes.", "HSE06": 2.28, "DD-r²SCAN": 2.88, "HISS": 2.56, "r²SCAN": 2.13}]}, {"quantity": "the classical barrier to capturing an electron, in eV, where the level is in the gap and the curves give one under 2.5", "methods_and_checks": ["DFT, in supercells of 120 to 224 sites, with the screened hybrid HSE06, r²SCAN with 1/ε∞ of exact exchange (DD-r²SCAN), the middle-range hybrid HISS and plain r²SCAN. Each has its own band edges and its own curves, along the line between the two charges' minima. A small v is a vacancy. These missed their lab check: half of 16 in HSE06 were 0.12 to 2.3 eV where the measured activation energy is under 0.09, so a high one doesn't show that the real capture is slow."], "members": [{"member": "C_Si", "note": "-1 is never the stable charge. Its own record has further notes. In C_Si(-1), C has left its site. In C_Si(-2), C has left its site."}, {"member": "C_Si–v_O", "note": "Its own record has further notes. In C_Si–v_O(-2), C has left its site."}, {"member": "C_Si–v_Si", "note": "Its own record has further notes."}, {"member": "C_Si–C_Si", "note": "Its own record has further notes. In C_Si–C_Si(-2), C has left its site."}, {"member": "C_Si–O_i", "note": "-1 is never the stable charge. Its own record has further notes."}, {"member": "C_Si–Mg_Si", "note": "Its own record has further notes. HSE06's is over 2.5."}, {"member": "C_Si–S_O", "note": "Its own record has further notes. In C_Si–S_O(-1), C has left its site. In C_Si–S_O(-2), C has left its site.", "DD-r²SCAN": 0.07}, {"member": "C_Si–Ge_Si", "note": "-1 is never the stable charge. Its own record has further notes."}, {"member": "C_Si–Hf_Si", "note": "-1 is never the stable charge. Its own record has further notes."}]}]}